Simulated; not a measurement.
{"formula": "V5Ga2Si", "space_group": "I4/mcm", "property": "relaxed structure and formation energy", "method": {"name": "r²SCAN", "program": "dft", "known_error": "On magnetic metals in our tests, it missed measured formation enthalpies by 0.08 eV per atom and volumes by 2% on average. Its competing phases and elements may have used any of our builds. Put on one zero, their energies agreed within 0.13 meV per atom in nine of ten, but about one magnetic run in fifty ended in another state."}, "notes": ["A learned potential took the relaxation's first steps, and DFT finished it. No distortion of lower symmetry was looked for, except any that an order of spins or orbitals brings, so the crystal may be unstable against one.", "The hull is built from a list of measured and predicted phases of these elements, in the same method. Most of those were relaxed by a learned potential and then loosely by DFT, which in a few left the potential's cell as it was.", "In our tests the cohesive energies of 22 transition metals missed by 0.4 eV per atom on average, and a compound carries its elements' errors in proportion.", "The states at the Fermi level are averaged over about 0.1 eV.", "A label such as V1 counts that element's sites, in the structure's order.", "The formation energy is relative to bcc V, α-Ga and diamond Si.", "Our list of phases has no other structure of this formula, so none was compared.", "r²SCAN's large moments on V made several metals' volumes over 5% too large in our tests."], "caution": "Some of these results are doubtful; see the notes after them.", "values": {"formation_energy_eV_per_atom": -0.338, "energy_above_hull_meV_per_atom": 67, "cohesive_energy_eV_per_atom": 4.55, "band_gap_eV": 0.0, "states_at_fermi_level_per_eV_per_atom": 0.31, "unenhanced_sommerfeld_coefficient_mJ_per_K2_per_mol_of_atoms": 0.74, "density_g_per_cm3": 6.35, "volume_Å3_per_atom": 13.81, "magnetic_order": "antiferromagnetic", "kind_of_order_is_decided_in_this_method": true, "net_moment_μB_per_formula_unit": 0.0, "dimensions_of_bonding": 3, "is_polar": false, "nearest_neighbours_Å": {"Ga–Ga": 2.43, "V–Ga": 2.48, "V–V": 2.48, "V–Si": 2.57}, "neighbours": {"V1": "4 Ga at 2.48 Å, 2 Si at 2.72 Å and 8 V at 2.96 Å", "V2": "6 V (1 at 2.48, 2 at 2.85 and 3 at 2.96 Å), 3 Ga (1 at 2.52 and 2 at 2.59 Å) and 2 Si at 2.57 Å", "Ga": "1 Ga at 2.43 Å and 8 V (2 at 2.48, 2 at 2.52 and 4 at 2.59 Å)", "Si": "10 V (8 at 2.57 and 2 at 2.72 Å)"}, "shortest_distances_of_other_pairs_Å": {"Ga–Si": 3.68}, "lowest_mixture_of_other_formulas": [{"formula": "VGa", "space_group": "P4/mmm", "share_of_atoms": 0.5, "formation_energy_eV_per_atom": -0.301, "structure_is_by_analogy": true}, {"formula": "V3Si", "space_group": "Pm-3n", "share_of_atoms": 0.5, "formation_energy_eV_per_atom": -0.509, "structure_is_from": "the Materials Project"}], "energy_above_that_mixture_meV_per_atom": 67}, "structure": {"cell": {"a": 6.371, "c": 10.885}, "sites": [["V", "4c", 0, 0, 0], ["V", "16l", 0.1641, 0.6641, 0.1609], ["Ga", "8h", 0.3651, 0.8651, 0], ["Si", "4a", 0, 0, 0.25]], "relaxed_in": "r²SCAN", "before_relaxation": {"source": "a calculated one from the Alexandria database", "space_group": "I4/mcm", "cell": {"a": 6.34, "c": 10.999}, "sites": [["V", "4c", 0, 0, 0], ["V", "16l", 0.1642, 0.6642, 0.1598], ["Ga", "8h", 0.364, 0.864, 0], ["Si", "4a", 0, 0, 0.25]]}}, "notes_on_the_results": {"notes": ["Only some starts reach its moments, and DFT often gives such a metal moments that the real one lacks, so this one's may not be real."]}, "run_times": {"relaxation_and_ground_state": ["The learned potential PET-OMat, first guess at the structure, which DFT may not use (16 atoms): 11 s on 4 vCPUs (AMD EPYC).", "r²SCAN single point, 9 runs (16 atoms): from 9 s (256 k-points, light settings) to 34 s (200 k-points, spin-polarised, light settings) on 4 vCPUs, summing to 3.3 min.", "r²SCAN single point, 11 runs (spin-polarised): from 14 s (32 atoms, 100 k-points, light settings) to 76 s (32 atoms, 128 k-points, light settings) on 16 vCPUs, summing to 6.5 min.", "r²SCAN relaxation, 3 runs: from 7 s (16 atoms, 200 k-points, 6 steps) to 21 s (32 atoms, 100 k-points, spin-polarised, 6 steps) on 16 vCPUs, summing to 40 s.", "r²SCAN single point with band energies (32 atoms, 192 k-points, bands at 78 k-points, spin-polarised): 67 s on 16 vCPUs (Intel Xeon).", "Together these used 2.5 vCPU-hours."]}}